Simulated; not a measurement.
{"formula": "V2Co3Ga2", "space_group": "R-3m", "property": "Bader charges", "method": {"name": "r²SCAN, with Bader's analysis of the density", "program": "our DFT code", "known_error": "In our tests on over 100 crystals, our DFT code's and VASP's mean charges of an element differed by 0.01 e in the median, and by about 0.3 e at most, in perchlorates, where our DFT code's match a calculation with all the electrons."}, "notes": ["Sites are numbered by element in the order of the structure's list, and are given only where an element's atoms differ by 0.05 e or more.", "A Bader charge is not an oxidation state: in a salt it's usually smaller, and in an alloy it also counts how the atoms share the space.", "Our own script averages the atoms' charges, and gives any maximum of the density on a bond between two like atoms of a non-metal or metalloid to those atoms.", "Electrons between the atoms, as in an electride, count as an atom's unless the density has a maximum there.", "The remaining notes are on the crystal's structure and ground state.", "r²SCAN puts the magnetic metals Cr, Fe and Co too low in energy beside many of their compounds, so one that has been made can seem unstable, most of all where that element is among its competing phases.", "r²SCAN can give a metal moments that are too large, or that the real one lacks, and can choose the wrong order."], "structure": {"cell": {"a": 4.02, "c": 19.165}, "sites": [["V", "6c", 0, 0, 0.3827], ["Co", "3a", 0, 0, 0], ["Co", "6c", 0, 0, 0.2609], ["Ga", "6c", 0, 0, 0.1302]], "relaxed_in": "r²SCAN", "starting_structure": "a calculated one from the Alexandria database"}, "values": {"mean_charges_e": {"V": 1.04, "Co": -0.73, "Ga": 0.06}, "charges_of_unlike_sites_e": {"Co1": -0.32, "Co2": -0.94}, "mean_basin_volumes_Å3": {"V": 9.9, "Co": 13.2, "Ga": 14.9}}, "ground_state": {"method": "r²SCAN", "program": "our DFT code", "energy_above_hull_meV_per_atom": 128, "magnetic_order": "ferrimagnetic"}, "run_times": {"this_property": ["Our DFT code, r²SCAN single point with Bader charges (7 atoms, 1,350 k-points, spin-polarised): 54 s on 16 vCPUs (Intel Xeon)."]}}